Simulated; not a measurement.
{"formula": "La3Co2In3", "space_group": "C2/m", "property": "magnetic ground state among collinear orders", "method": {"name": "r²SCAN", "program": "dft", "known_error": "On metals of V to Ni other than oxides and halides in our tests, it told rightly whether a magnet has a net moment or is an antiferromagnet in 82 of 96, made strong magnets' net moments 14% too large on average, and gave moments to 13 of 22 that have no magnetic order. Its competing phases and elements may have used any of our builds. Put on one zero, their energies agreed within 0.13 meV per atom in nine of ten, but about one magnetic run in fifty ended in another state."}, "notes": ["r²SCAN puts the magnetic metals Cr, Fe and Co too low in energy beside many of their compounds, so one that has been made can seem unstable, most of all where that element is among its competing phases."], "values": {"magnetic_order": "none", "kind_of_order_is_decided_in_this_method": true, "net_moment_μB_per_formula_unit": 0.0}, "structure": {"cell": {"a": 16.64, "b": 4.766, "c": 4.961, "beta": 97.6}, "sites": [["La", "2a", 0, 0, 0], ["La", "4i", 0.1693, 0, 0.5674], ["Co", "4i", 0.2082, 0, 0.086], ["In", "2d", 0, 0.5, 0.5], ["In", "4i", 0.3586, 0, 0.9566]], "relaxed_in": "r²SCAN", "starting_structure": "a calculated one from the Open Quantum Materials Database"}, "ground_state": {"method": "r²SCAN", "program": "dft", "energy_above_hull_meV_per_atom": 91}, "notes_on_the_results": {"notes": ["No lower state came from starting with parallel or opposed spins."]}}